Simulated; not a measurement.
{"formula": "Sr2CuGe2O7", "space_group": "P-42_1m", "property": "surface energy and band edges", "of": {"face": "(1 1 0)", "terminations": ["Sr, with 2 O at 0.57 Å beneath it as cut", "GeO, with 2 O at 0.76 Å beneath it as cut"]}, "method": {"name": "r²SCAN on a slab, with HSE06 for the band edges that are marked so", "program": "dft", "known_error": "Magnets with a gap are untested, and on ten faces of other crystals ionisation energies were on average 0.8 eV too low in r²SCAN and 0.4 eV off in HSE06, and up to 1.7 and 1.1 too low."}, "notes": ["The slab was started in the crystal's magnetic order, and no other was tried at the face.", "The band edges are the crystal's own, and leave out the face's states in the gap, which either side may hold.", "The moments are sizes, for each element's outermost atoms, however deep those lie. Each is within a sphere whose radius is about 0.4 of its atom's shortest bond, so a change in that bond at the face changes the value by that alone.", "The cut isn't flat, but goes round some atoms.", "The cut breaks 11.5 Sr–O (2.60 to 2.96 Å), 3.3 Cu–O (1.92 Å) and 1.6 Ge–O (1.80 Å) bonds per nm², for the two new faces together.", "The slab's two sides differ, so its energy and stress are their means, and any pair of numbers is in the order of the terminations.", "The slab's atoms weren't shaken in DFT, so any distortion that orders the orbitals at the face may have been missed. In our tests with a U on six faces whose ions have a choice of orbitals, shaking lowered two surface energies, by 12 and 23%.", "The slab is bare and stoichiometric. A learned potential (PET-OMat) chose its cut and starting positions, from which r²SCAN relaxed it, with its middle held. A reconstruction may have been missed.", "The remaining notes are on the crystal's structure and ground state.", "r²SCAN can choose the wrong magnetic order, or give one to a crystal that really has none."], "caution": "Some of these results are doubtful; see the notes after them.", "structure": {"cell": {"a": 8.295, "c": 5.209}, "sites": [["Sr", "4e", 0.1652, 0.6652, 0.4906], ["Cu", "2a", 0, 0, 0], ["Ge", "4e", 0.3595, 0.8595, 0.033], ["O", "2c", 0, 0.5, 0.8281], ["O", "4e", 0.3656, 0.8656, 0.7025], ["O", "8f", 0.0852, 0.1809, 0.8131]], "relaxed_in": "r²SCAN", "starting_structure": "a calculated one from the Materials Project", "slab": {"atoms": 72, "thickness_A": 17.6, "surface_cell": {"a": 5.21, "b": 11.73, "gamma": 90.0}}}, "values": {"mean_surface_energy_J_per_m2": 0.89, "ionisation_energy_eV": [4.58, 5.69], "electron_affinity_eV": [3.42, 4.52], "ionisation_energy_hse06_eV": [6.11, 6.86], "electron_affinity_hse06_eV": [2.3, 3.05], "empty_surface_states_below_conduction_bottom_eV": 0.32, "mean_tensile_surface_stress_averaged_over_directions_N_per_m": -0.6, "outer_atoms_move_out_from_slab_middle_A": [{"Sr": -0.29}, {"Ge": -0.24, "O": -0.12}], "moment_within_spheres_of_topmost_atoms_μB": [{"Cu": 0.67}, {"Cu": 0.61}], "their_moment_within_spheres_in_the_crystal_μB": [{"Cu": 0.69}, {"Cu": 0.69}]}, "ground_state": {"method": "r²SCAN", "program": "dft", "energy_above_hull_meV_per_atom": 49, "magnetic_order": "antiferromagnetic"}, "notes_on_the_results": {"notes": ["Relaxed in a learned potential, the crystal itself gains a little by distorting, which may have lowered this surface energy by up to 0.04 J/m².", "The remaining notes are on the crystal's structure and ground state.", "Without a U, the gap in r²SCAN of a compound with moments on an open d shell can be several times too narrow."]}, "run_times": {"this_property": ["The learned potential PET-OMat, first guess at the structure, which DFT may not use (24 atoms): 7 s on 4 vCPUs (AMD EPYC).", "The learned potential PET-OMat, screening and relaxations of candidate slabs, 4 runs: from 3.6 min (at most 200 atoms, 2 faces) to 14 min (at most 96 atoms, 10 faces) on 16 vCPUs, summing to 27 min.", "r²SCAN relaxation in a fixed cell, 5 runs (spin-polarised, cell with vacuum): from 66 s (48 atoms, 8 k-points, 5 steps) to 3.2 min (72 atoms, 8 k-points, 12 steps) on 16 vCPUs (AMD EPYC), summing to 11 min.", "r²SCAN single point, 9 runs (spin-polarised): from 23 s (24 atoms, 108 k-points) to 2.8 min (72 atoms, 18 k-points, cell with vacuum) on 16 vCPUs (AMD EPYC), summing to 12 min.", "r²SCAN single point, 2 runs (24 atoms, spin-polarised): 40 s (36 k-points) and 56 s (40 k-points) on 4 vCPUs (AMD EPYC).", "r²SCAN single point with band energies, 2 runs (72 atoms, spin-polarised, cell with vacuum): 4.7 min (12 k-points, bands at 29 k-points) and 4.8 min (18 k-points, bands at 22 k-points) on 16 vCPUs (AMD EPYC).", "r²SCAN single point with band energies (24 atoms, 36 k-points, bands at 1 k-point, spin-polarised): 33 s on 4 vCPUs (AMD EPYC).", "HSE06 single point with band energies (24 atoms, 36 k-points, bands at 4 k-points, spin-polarised): 76 s on 16 vCPUs (AMD EPYC).", "HSE06 single point (48 atoms, 8 k-points, spin-polarised, cell with vacuum): 5.8 min on 16 vCPUs (AMD EPYC).", "Together these used 18 vCPU-hours.", "These runs were for 3 cuts of its faces together."]}}